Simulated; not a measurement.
{"formula": "Mg2PtSi2", "space_group": "P4/mbm", "property": "plasma frequency and Fermi velocity", "method": {"name": "r²SCAN", "program": "The DFT code and BoltzTraP2 26.3.1", "known_error": "In our tests on 28 metals, its plasma frequencies missed the measured ones by 13% in the median and were mostly too high, most of all in the magnets Fe and FeSn, at 1.7 and 2.6 times the measured."}, "notes": ["BoltzTraP2 interpolated the bands from 1980 irreducible k-points. The sums over the Fermi surface are at 300 K, without spin–orbit coupling. The plasma frequency is Drude's, unscreened. All electrons are taken to have one mean free path λ, which isn't calculated. Correlations that make electrons heavier are left out."], "caution": "The crystal's structure or ground state is in some doubt; see the notes after the results.", "structure": {"cell": {"a": 6.211, "c": 4.334}, "sites": [["Mg", "4g", 0.1754, 0.6754, 0], ["Pt", "2b", 0, 0, 0.5], ["Si", "4h", 0.3664, 0.8664, 0.5]], "relaxed_in": "r²SCAN", "starting_structure": "a calculated one from the Alexandria database"}, "values": {"plasma_frequency_eV": 3.95, "rms_fermi_velocity_1e5_m_per_s": 5.86, "resistivity_times_mean_free_path_1e-16_ohm_m2": 20.5, "lowest_plasma_frequency_eV": 2.8, "highest_plasma_frequency_eV": 5.57, "resistivity_times_mean_free_path_along_best_axis_1e-16_ohm_m2": 10.5, "resistivity_times_mean_free_path_along_worst_axis_1e-16_ohm_m2": 38.7}, "ground_state": {"method": "r²SCAN", "program": "dft", "energy_above_hull_meV_per_atom": 28, "magnetic_order": "none"}, "notes_on_the_results": {"notes": ["The plasma frequency is 2.80 eV in the ab plane and 5.57 along c, with a root mean square of 3.95. On their own k-mesh, these sums have 0.29 states per eV and atom at the Fermi level.", "The resistivity times λ is 38.7 × 10⁻¹⁶ Ω m² in the ab plane and 10.5 along c, with a harmonic mean of 20.5.", "The remaining notes are on the crystal's structure and ground state.", "Another structure of this formula, one from OQMD in space group C2/m, lies 19 meV per atom below the crystal."]}, "run_times": {"this_property": ["r²SCAN single point with band energies (10 atoms, 300 k-points, bands at 58 k-points): 19 s on 4 vCPUs (AMD EPYC).", "r²SCAN single point with band energies, 9 runs (10 atoms, 300 k-points): from 7 s (bands at 135 k-points) to 16 s (bands at 990 k-points) on 16 vCPUs (AMD EPYC), summing to 98 s.", "BoltzTraP2, band interpolation and Boltzmann transport, 5 runs (10 atoms, 6 bands): from 5 s (135 irreducible k-points) to 35 s (1,980 irreducible k-points) on 4 vCPUs (AMD EPYC), summing to 63 s.", "Together these used 32 vCPU-minutes."]}}